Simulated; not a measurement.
{"formula": "PuNI", "space_group": "P4/nmm", "property": "magnetic ground state among collinear orders", "method": {"name": "r²SCAN+rVV10", "program": "dft", "known_error": "On compounds of Ce, Yb and the actinides in our tests, it told rightly whether a magnet has a net moment or is an antiferromagnet in 29 of 41, and gave moments to 30 of 43 that have no magnetic order."}, "notes": ["The moments are spins alone, and a site's is that within a sphere whose radius is about 0.4 of its atom's shortest bond.", "A partly filled 5f shell has several states in r²SCAN, and a calculation can end in one that is up to 0.1 eV per atom above the lowest, with another gap and another ranking of the magnetic orders.", "The moments on plutonium are the spins alone, without the orbital moment, which opposes the spin and is usually as large or larger. The real moments on plutonium, and their order, may be quite different, or they may vanish.", "r²SCAN puts the filled 5f levels of plutonium too high and the empty ones too low, so the real gap may be much wider than r²SCAN's, as it was by 1.5 to 2 eV in our tests of three dioxides.", "The ground state leaves out spin–orbit coupling, which may narrow its gap."], "caution": "Some of these results are doubtful; see the notes after them.", "structure": {"origin_choice": 2, "cell": {"a": 3.951, "c": 9.115}, "sites": [["Pu", "2c", 0.25, 0.25, 0.1203], ["N", "2a", 0.75, 0.25, 0], ["I", "2c", 0.25, 0.25, 0.6718]], "relaxed_in": "r²SCAN+rVV10", "starting_structure": "a calculated one, made by putting other elements into a structure from the Materials Project or the Crystallography Open Database and relaxing it with the learned potential PET-OMat"}, "values": {"magnetic_order": "ferromagnetic", "kind_of_order_is_decided_in_this_method": false, "net_moment_μB_per_formula_unit": 4.0, "magnetisation_T": 0.66, "site_moments_μB": {"Pu": 3.66, "N": -0.23, "I": -0.05}, "list_of_orders": null}, "ground_state": {"method": "r²SCAN+rVV10", "program": "dft", "energy_above_hull_meV_per_atom": null}, "notes_on_the_results": {"notes": ["The magnetic order is undecided, since the lowest states are too close to rank with confidence. One of them has opposed spins and no net moment, and the values are for another.", "This is the lowest state found from eight collinear starts. With the full k-points, and relaxed only where that promised a gain, the best other state lies 0.9 meV per Pu higher.", "The runs that ranked the magnetic orders may have filled the f orbitals differently, so the energies of the first, rougher runs aren't listed.", "An order of the f orbitals shifts atoms by up to 0.03 Å, which is averaged out in the structure that is given. Before that averaging, Pu has 4 N (1 at 2.21, 2 at 2.26 and 1 at 2.31 Å).", "The f electrons can settle in several states here, and a plain start needn't reach the lowest. So after a first relaxation and search of the magnetic orders, the DFT code searched for it, on coarse settings and with no symmetry imposed. The r²SCAN+rVV10 structure and order were then found again, starting from that search's orbitals, which may have less symmetry than the structure that is given. A lower state may still exist, as in a larger cell. The starts and orders that this record tells of are the second search's. Each search of the orbitals was also tried with a negligible U, of 10⁻⁶ eV, which can change where it ends. The crystal isn't compared with competing phases, since their orbitals weren't searched in that way. The ground state wasn't run with spin–orbit coupling, since such a run can't be started from chosen orbitals here."]}}